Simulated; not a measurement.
{"formula": "Ba3SeS2", "space_group": "P-3m1", "property": "electric field gradients and quadrupole couplings", "method": {"name": "r²SCAN+rVV10", "program": "dft", "known_error": "In our tests on 74 crystals, 83 quadrupole couplings of various elements lay typically 10% from the measured ones, and within 25% four times in five, though small ones can be far off."}, "notes": ["The gradients are for atoms at rest. Vzz is the tensor's principal value of largest size. A coupling is the size of eQVzz/h, for the isotope's tabulated quadrupole moment Q (Stone, IAEA, INDC(NDS)-0833, 2021). A site's number counts its element's sites in the structure's order.", "The remaining notes are on the crystal's structure and ground state.", "The gap in r²SCAN+rVV10 is typically 20 to 30% too narrow, by our tests."], "structure": {"cell": {"a": 4.569, "c": 11.198}, "sites": [["Ba", "1a", 0, 0, 0], ["Ba", "2d", "1/3", "2/3", 0.3261], ["Se", "1b", 0, 0, 0.5], ["S", "2d", "1/3", "2/3", 0.8369]], "relaxed_in": "r²SCAN+rVV10", "starting_structure": "a calculated one from the Open Quantum Materials Database"}, "values": {"sites": {"Ba1": {"Vzz_1e21_V_per_m2": 1.05, "asymmetry": 0.0, "isotope": "137Ba", "quadrupole_coupling_size_MHz": 5.97, "highest_NQR_line_MHz": 2.98}, "Ba2": {"Vzz_1e21_V_per_m2": -0.38, "asymmetry": 0.0, "isotope": "137Ba", "quadrupole_coupling_size_MHz": 2.19, "highest_NQR_line_MHz": 1.09}, "Se": {"Vzz_1e21_V_per_m2": 0.95, "asymmetry": 0.0}, "S": {"Vzz_1e21_V_per_m2": -0.187, "asymmetry": 0.0, "Vzz_axis": "along c", "isotope": "33S", "quadrupole_coupling_size_MHz": 0.314, "highest_NQR_line_MHz": 0.157}}}, "ground_state": {"method": "r²SCAN+rVV10", "program": "dft", "energy_above_hull_meV_per_atom": 4, "magnetic_order": "none"}, "notes_on_the_results": {"notes": ["By Löwdin's projections, S's p orbital along the axis of Vzz holds 1.62 electrons, and the two across it 1.62 each on average. These counts move charge from anions to cations, so they compare only between sites with like neighbours, and to about 0.03 electron. In our tests an imbalance of under 0.2 electron followed the gradient poorly."]}, "run_times": {"this_property": ["r²SCAN+rVV10 single point with electric field gradients (6 atoms, 243 k-points): 18 s on 4 vCPUs (Intel Xeon).", "r²SCAN+rVV10 single point (6 atoms, 243 k-points): 13 s on 4 vCPUs (AMD EPYC).", "Together these used 2.1 vCPU-minutes."]}}